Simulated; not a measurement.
{"formula": "NbSeS", "space_group": "P6_3mc", "property": "orbital make-up of the electronic states", "method": {"name": "r²SCAN+rVV10, with Löwdin's projections of the states", "program": "our DFT code", "known_error": "In our tests on 61 crystals, our DFT code and VASP agreed within 0.05 eV on a centre and 1 point on a share nine times in ten, but another choice of orbitals often changes a share by 10 to 60% of itself, and typically moves a centre by 0.1 eV, or by 0.3 for an early metal's d and 0.7 for a metal's p."}, "notes": ["Our DFT code projects the states on free atoms' orbitals, made orthogonal by Löwdin's method, and our own script averages over energy, so counts and shares are approximate.", "A shell's centre is the mean energy of the middle 80% of its filled states, over all its element's atoms, and its marks are the means around their 10% and 90% points. Its count includes its share of the bonds, so a formally empty shell has one too.", "Energies are from the valence-band top, and states are counted down to −17 eV. A shell may have gaps between its marks, so its centre is a mean and needn't be a level. Weight in a distant band can pull a mark far out, and the centre too.", "The shares of the highest filled and the lowest empty state are means over any states that are degenerate with them. Those within 0.3 eV can differ, since a flatter band nearby can outweigh that state.", "The rest of the states lies in shells that aren't named, such as most elements' outer s, or in no orbital, as between the atoms. Most metals' empty p shells aren't projected on, so their neighbours' counts and shares take in part of that weight.", "These states are calculated without spin–orbit coupling, which would split Se 4p.", "The remaining notes are on the crystal's structure and ground state.", "r²SCAN+rVV10 can choose the wrong magnetic order, or give one to a crystal that really has none."], "caution": "The crystal's structure or ground state is in some doubt; see the notes after the results.", "values": {"filled_shells": {"Nb 4d": {"electrons_per_atom": 4.0, "centre_eV": null, "lower_mark_eV": null, "upper_mark_eV": -0.3}, "Se 4p": {"electrons_per_atom": 4.3, "centre_eV": -2.68, "lower_mark_eV": -4.9, "upper_mark_eV": -1.0}, "S 3p": {"electrons_per_atom": 4.4, "centre_eV": -3.18, "lower_mark_eV": -5.0, "upper_mark_eV": -1.1}}, "shares_within_0.3_eV_of_the_valence_band_top_percent": {"Nb 4d": 66, "S 3p": 18, "Se 4p": 11, "the rest": 5}, "shares_within_0.3_eV_of_the_conduction_band_bottom_percent": {"Nb 4d": 77, "S 3p": 12, "Se 4p": 7, "the rest": 4}, "shares_of_the_highest_filled_state_percent": {"Nb 4d": 65, "S 3p": 19, "Se 4p": 11, "the rest": 5}, "shares_of_the_lowest_empty_state_percent": {"Nb 4d": 79, "S 3p": 10, "Se 4p": 6, "the rest": 5}}, "structure": {"cell": {"a": 3.404, "c": 12.483}, "sites": [["Nb", "2a", 0, 0, 0], ["Se", "2b", "1/3", "2/3", 0.1375], ["S", "2b", "1/3", "2/3", 0.8793]], "relaxed_in": "r²SCAN+rVV10", "starting_structure": "a calculated one from the Open Quantum Materials Database"}, "ground_state": {"method": "r²SCAN+rVV10", "program": "our DFT code", "energy_above_hull_meV_per_atom": 10, "magnetic_order": "antiferromagnetic"}, "notes_on_the_results": {"notes": ["Part of Nb 4d lies far down, among the s bands, which pull its lower mark down to −8.5 eV, and can pull its centre too, which comes out at −2.87 eV, so neither is given as a value.", "The remaining notes are on the crystal's structure and ground state.", "In its magnetic order, a distortion shifts atoms by up to 0.02 Å, which is averaged out in the structure that is given.", "Calculated moments can open a gap as narrow as this crystal's in one that is really a metal, as r²SCAN's do in TaSe₂, though a real gap may also be wider."]}, "run_times": {"this_property": ["Our DFT code, r²SCAN+rVV10 single point with density of states (24 atoms, 81 k-points, 400-point k-mesh for the density of states, spin-polarised): 1.9 min on 16 vCPUs (AMD EPYC)."]}}